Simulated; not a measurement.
{"material": "amorphous SiO₂/largely crystalline HfO₂ with an oxide layer of 75% La and 25% Ga", "family": "dipole layers between amorphous silica and largely crystalline hafnia", "design": {"dopant": "La", "codopant": "Ga", "share": 25}, "added_cations_1e14_per_cm2": {"Ga": 1.81, "La": 5.44}, "method": "Learned potentials made this structure. NEP89 quenched the two films, and PET-MAD relaxed them, and then, with every mass set to 25 u, melted the middle of the stack at 5000 K, held it at 3200 K for 4.5 ps, cooled it to 1400 K in 9 ps and then to 100 K, and relaxed it. r²SCAN at 500 eV (PAW, Γ point, dipole correction) then relaxed it for up to 12 steps, towards 0.12 eV/Å. Atoms tagged 0 stayed where the potentials put them, and those tagged 2 moved as one body. The undoped stacks' and crystalline oxides' values were calculated beforehand in the DFT code, with the same PAW files. A threshold shift is the vacuum step of a blank, which is the same stack with a layer of HfO₂, less this stack's.", "check_against_measurements": "This method missed its check: for six elements, differences between mean shifts were 0.32 V off, where 0.25 was allowed and predicting no change gives 0.44. That supports a large change's direction, and not its size. The other quantities are unchecked. No measured shift was compared for Ga.", "limits": "There is no silicon channel, gate metal or fixed charge, and the layer was put at the interface by hand. The potentials have no explicit long-range electrostatics. PET-MAD's energies favour large dipoles more than r²SCAN's do, so it probably exaggerates differences between layers. The slab's free faces can set its gap. The melt's height is fixed by an assumed volume for each oxide, which the added thickness mostly repeats.", "note": "This is one small glass. Its step scatters from glass to glass by 0.6 to 1.2 V, depending on the layer, so only the mean of many is a prediction. A state's shares are as the DFT code divides it among the atoms, and another division would give other shares.", "zero_of_the_shifts": "The blank only adds HfO₂ to HfO₂, which should shift nothing, yet its vacuum step lies 0.26 ± 0.05 V from that of the stack with no layer, for an unknown cause. So the zero of these shifts is unsure by about that much, and those from the blank were mostly more negative than the measured ones.", "threshold_shift_of_all_cells_V": {"mean": -0.557, "standard_error": 0.062, "cells": 128, "mean_from_the_stack_with_no_layer": -0.292}, "r2SCAN": {"vacuum_step_hafnia_less_silica_eV": -1.007, "slab_gap_eV": 3.544, "highest_filled_state_shares": {"Si": 0.0, "O": 0.94, "Hf": 0.06, "La": 0.0, "Ga": 0.0}, "lowest_empty_state_shares": {"Si": 0.0, "O": 0.41, "Hf": 0.58, "La": 0.01, "Ga": 0.0}, "threshold_shift_V": -0.154, "largest_force_left_eV_per_angstrom": 0.116, "dopants": {"Ga": {"effective_coordination_number": 3.98, "oxygen_bond_angstrom": 1.85, "share_of_its_oxygens_on_Si": 0.5, "share_of_its_oxygens_on_Hf": 0.5}, "La": {"effective_coordination_number": 5.82, "oxygen_bond_angstrom": 2.455, "share_of_its_oxygens_on_Si": 0.45, "share_of_its_oxygens_on_Hf": 0.61}}, "Si_O_Si_bridges": 41, "oxygens_on_one_Si": 14, "O_O_bonds": 0}, "structure_from_the_learned_potentials": {"cell_angstrom": [10.5, 10.5, 30.0], "elements": "Si Si O O Si O Si O Si Si O O O O O O Si O O Si O O Si O O O O O Si O O O O Si O O Si Si O O Si O Si Si O O Si Si O O O O O O Si O O O O O O O Si O O Si O Si Si O O Si O O O O O O Hf O Hf O O O Hf O O O O O O O Hf O O Hf O O O Hf O Hf Hf Hf Hf O Hf O Hf Hf O Hf O O O O O Hf O O Hf Hf O O Hf Hf O O O O O O O O O Hf Hf O O O Hf O Hf Hf O La La O O O O O O O La O O La Ga La La Ga O O", "tags": "01010000111000011101111001001111111001100001110001010110001110011110111022211112211121111122122211112122122121122121211221212111121112221121111211111111111111111111", "positions_angstrom": [[4.026, 0.804, 6.438], [8.884, 4.382, 10.791], [7.85, 9.579, 5.592], [8.087, 5.714, 10.283], [6.425, 9.243, 6.35], [7.815, 1.216, 8.806], [9.622, 6.257, 6.268], [5.628, 2.714, 9.086], [4.935, 7.885, 11.031], [2.568, 2.666, 11.193], [1.452, 7.965, 11.365], [0.784, 2.546, 5.748], [5.471, 4.987, 5.799], [0.204, 5.222, 5.567], [9.85, 6.064, 7.886], [6.262, 7.599, 10.112], [6.906, 2.038, 9.85], [1.918, 9.49, 9.312], [6.724, 6.075, 7.86], [6.717, 6.161, 9.499], [10.274, 4.402, 9.939], [3.455, 3.762, 10.404], [0.211, 3.609, 13.19], [9.876, 7.841, 5.921], [8.093, 5.905, 5.758], [4.846, 9.414, 11.662], [2.8, 4.302, 5.687], [1.184, 4.244, 7.76], [5.727, 5.911, 13.385], [9.051, 0.643, 12.456], [1.438, 6.564, 9.222], [2.08, 1.629, 10.0], [6.787, 2.515, 15.903], [4.668, 3.998, 9.372], [5.581, 5.137, 10.025], [3.598, 0.368, 7.972], [8.024, 10.09, 8.716], [2.076, 7.96, 9.896], [4.916, 6.856, 12.292], [4.524, 2.376, 6.282], [1.084, 0.961, 6.051], [5.212, 10.276, 5.966], [9.383, 9.387, 6.162], [8.695, 9.728, 11.828], [9.42, 4.251, 12.349], [1.668, 9.69, 13.372], [1.238, 4.073, 6.148], [2.177, 0.593, 8.761], [4.113, 4.438, 7.939], [6.287, 0.992, 10.92], [6.049, 7.687, 5.952], [3.672, 7.661, 10.052], [2.629, 0.649, 5.57], [8.476, 9.6, 10.204], [6.037, 10.432, 12.135], [6.734, 9.429, 7.952], [9.28, 9.691, 7.767], [1.032, 0.646, 7.638], [7.875, 3.143, 10.532], [1.416, 3.44, 12.07], [9.72, 8.731, 15.427], [10.432, 10.447, 5.469], [4.257, 4.004, 6.382], [5.962, 0.95, 13.432], [4.951, 6.326, 14.77], [10.476, 9.308, 16.692], [9.705, 8.584, 12.442], [0.467, 5.274, 8.78], [0.828, 8.454, 12.761], [7.22, 9.37, 12.466], [0.99, 7.252, 13.831], [6.55, 6.152, 6.265], [5.379, 9.76, 23.719], [7.844, 8.341, 22.376], [2.829, 9.884, 23.832], [1.45, 9.972, 16.336], [4.245, 2.348, 14.956], [0.095, 1.212, 21.805], [2.698, 2.871, 18.452], [10.352, 9.912, 23.875], [9.68, 1.337, 23.522], [3.744, 10.333, 19.722], [0.035, 8.145, 21.791], [3.492, 1.911, 12.295], [9.447, 4.675, 23.389], [0.146, 2.19, 13.953], [1.325, 3.235, 20.047], [9.121, 6.391, 19.836], [1.498, 1.288, 18.324], [0.133, 4.775, 21.766], [2.94, 6.541, 23.76], [7.868, 4.489, 22.205], [5.391, 0.826, 16.107], [0.444, 3.0, 23.669], [8.313, 6.367, 23.85], [6.6, 9.945, 22.149], [3.951, 6.686, 19.72], [7.18, 10.3, 16.078], [5.313, 4.81, 21.797], [2.405, 6.529, 18.218], [5.408, 1.285, 21.913], [4.873, 8.538, 19.492], [4.083, 8.224, 23.27], [1.773, 2.996, 22.143], [7.515, 9.779, 18.069], [2.596, 8.25, 21.856], [1.485, 9.947, 22.226], [8.869, 9.809, 19.85], [4.135, 1.037, 23.523], [5.325, 1.227, 19.449], [1.212, 6.571, 19.987], [9.506, 8.016, 23.427], [0.253, 6.427, 23.731], [5.235, 8.306, 21.582], [2.674, 4.789, 21.915], [6.225, 4.65, 18.2], [5.661, 1.728, 24.531], [4.975, 4.951, 19.804], [9.0, 3.604, 19.158], [8.531, 2.947, 24.231], [6.809, 6.316, 22.332], [10.444, 4.829, 19.687], [7.919, 0.857, 22.801], [4.28, 2.959, 19.936], [4.203, 4.924, 23.424], [7.594, 6.417, 18.439], [9.55, 2.806, 16.517], [6.378, 9.999, 20.113], [6.298, 7.952, 18.186], [3.36, 3.001, 23.594], [0.72, 8.323, 17.911], [6.576, 6.279, 20.253], [3.375, 8.351, 17.978], [5.432, 6.753, 23.707], [2.613, 1.132, 22.002], [1.567, 6.451, 22.162], [7.82, 3.392, 17.386], [5.392, 4.294, 13.216], [5.892, 4.28, 24.211], [2.159, 3.167, 16.429], [2.195, 9.94, 18.438], [1.076, 9.731, 20.088], [10.056, 8.228, 19.658], [6.721, 2.794, 23.291], [4.35, 1.947, 17.64], [4.387, 4.457, 16.021], [3.137, 7.993, 14.86], [2.715, 6.277, 16.27], [8.73, 8.063, 17.981], [8.297, 5.361, 16.82], [0.296, 4.638, 14.506], [4.035, 10.132, 15.298], [7.257, 1.596, 18.63], [0.741, 5.06, 17.821], [8.631, 1.05, 14.725], [9.552, 10.482, 17.375], [3.472, 4.77, 18.279], [9.889, 1.357, 19.446], [4.951, 2.534, 13.268], [2.21, 1.08, 14.626], [9.229, 6.62, 14.553], [0.496, 3.943, 16.273], [5.459, 10.284, 17.894], [7.294, 6.201, 13.481]]}, "structure_after_r2SCAN": {"cell_angstrom": [10.5, 10.5, 30.0], "elements": "Si Si O O Si O Si O Si Si O O O O O O Si O O Si O O Si O O O O O Si O O O O Si O O Si Si O O Si O Si Si O O Si Si O O O O O O Si O O O O O O O Si O O Si O Si Si O O Si O O O O O O Hf O Hf O O O Hf O O O O O O O Hf O O Hf O O O Hf O Hf Hf Hf Hf O Hf O Hf Hf O Hf O O O O O Hf O O Hf Hf O O Hf Hf O O O O O O O O O Hf Hf O O O Hf O Hf Hf O La La O O O O O O O La O O La Ga La La Ga O O", "tags": "01010000111000011101111001001111111001100001110001010110001110011110111022211112211121111122122211112122122121122121211221212111121112221121111211111111111111111111", "positions_angstrom": [[4.026, 0.804, 6.438], [8.839, 4.4, 10.719], [7.85, 9.579, 5.592], [8.073, 5.736, 10.221], [6.425, 9.243, 6.35], [7.815, 1.216, 8.806], [9.622, 6.257, 6.268], [5.628, 2.714, 9.086], [4.845, 7.873, 10.965], [2.495, 2.679, 11.122], [1.383, 7.834, 11.277], [0.784, 2.546, 5.748], [5.471, 4.987, 5.799], [0.204, 5.222, 5.567], [9.85, 6.064, 7.886], [6.212, 7.588, 10.118], [6.894, 2.028, 9.837], [1.896, 9.507, 9.329], [6.724, 6.075, 7.86], [6.682, 6.169, 9.489], [10.252, 4.392, 9.913], [3.413, 3.775, 10.374], [0.083, 3.592, 13.096], [9.876, 7.841, 5.921], [8.093, 5.905, 5.758], [4.752, 9.409, 11.562], [2.8, 4.302, 5.687], [1.184, 4.244, 7.76], [5.535, 5.862, 13.273], [9.011, 0.505, 12.382], [1.452, 6.55, 9.138], [1.99, 1.673, 9.934], [6.493, 2.402, 15.636], [4.657, 3.992, 9.37], [5.565, 5.131, 10.031], [3.598, 0.368, 7.972], [8.024, 10.09, 8.716], [2.041, 7.946, 9.83], [4.702, 6.86, 12.236], [4.524, 2.376, 6.282], [1.084, 0.961, 6.051], [5.212, 10.276, 5.966], [9.383, 9.387, 6.162], [8.593, 9.608, 11.774], [9.336, 4.307, 12.278], [1.458, 9.598, 13.181], [1.238, 4.073, 6.148], [2.177, 0.593, 8.761], [4.113, 4.438, 7.939], [6.267, 0.972, 10.887], [6.049, 7.687, 5.952], [3.637, 7.66, 9.931], [2.629, 0.649, 5.57], [8.386, 9.511, 10.165], [5.939, 10.4, 12.063], [6.734, 9.429, 7.952], [9.28, 9.691, 7.767], [1.032, 0.646, 7.638], [7.847, 3.144, 10.512], [1.351, 3.418, 12.043], [9.388, 8.681, 15.1], [10.432, 10.447, 5.469], [4.257, 4.004, 6.382], [5.815, 0.908, 13.354], [4.85, 6.281, 14.698], [10.167, 9.193, 16.379], [9.556, 8.389, 12.275], [0.467, 5.274, 8.78], [0.669, 8.317, 12.626], [7.108, 9.333, 12.434], [0.826, 7.153, 13.727], [6.55, 6.152, 6.265], [4.924, 9.608, 23.412], [7.39, 8.189, 22.07], [2.374, 9.731, 23.525], [1.136, 9.864, 16.056], [3.968, 2.27, 14.77], [-0.354, 1.07, 21.502], [2.35, 2.692, 18.202], [9.897, 9.759, 23.568], [9.226, 1.185, 23.216], [3.36, 10.193, 19.412], [-0.423, 7.988, 21.484], [3.405, 1.833, 12.148], [8.993, 4.522, 23.083], [-0.082, 2.175, 13.821], [0.899, 3.1, 19.736], [8.706, 6.256, 19.543], [1.124, 1.14, 18.058], [-0.319, 4.625, 21.463], [2.486, 6.389, 23.453], [7.414, 4.337, 21.899], [5.102, 0.731, 15.863], [-0.01, 2.848, 23.362], [7.859, 6.214, 23.543], [6.146, 9.793, 21.842], [3.543, 6.565, 19.4], [6.858, 10.17, 15.832], [4.864, 4.68, 21.493], [2.007, 6.399, 17.926], [4.954, 1.132, 21.607], [4.484, 8.397, 19.162], [3.629, 8.071, 22.964], [1.319, 2.844, 21.836], [7.145, 9.611, 17.782], [2.142, 8.098, 21.55], [1.03, 9.794, 21.919], [8.47, 9.664, 19.534], [3.681, 0.885, 23.216], [4.961, 1.075, 19.17], [0.793, 6.433, 19.696], [9.051, 7.864, 23.12], [-0.201, 6.274, 23.424], [4.781, 8.165, 21.275], [2.219, 4.636, 21.609], [5.81, 4.51, 17.889], [5.207, 1.575, 24.224], [4.559, 4.816, 19.502], [8.575, 3.48, 18.914], [8.076, 2.794, 23.924], [6.355, 6.163, 22.026], [10.036, 4.7, 19.393], [7.465, 0.704, 22.494], [3.917, 2.811, 19.669], [3.748, 4.772, 23.118], [7.199, 6.284, 18.142], [9.22, 2.673, 16.334], [5.983, 9.835, 19.816], [5.906, 7.802, 17.861], [2.905, 2.849, 23.287], [0.339, 8.17, 17.587], [6.145, 6.147, 19.941], [2.994, 8.225, 17.648], [4.978, 6.601, 23.4], [2.159, 0.98, 21.695], [1.112, 6.298, 21.855], [7.456, 3.282, 17.132], [5.112, 4.268, 13.119], [5.437, 4.127, 23.904], [1.836, 3.007, 16.215], [1.812, 9.803, 18.16], [0.663, 9.572, 19.784], [9.652, 8.083, 19.346], [6.266, 2.642, 22.985], [4.008, 1.8, 17.383], [4.082, 4.368, 15.826], [2.978, 7.894, 14.697], [2.446, 6.112, 16.018], [8.349, 7.905, 17.665], [7.914, 5.225, 16.538], [0.139, 4.608, 14.397], [3.769, 10.056, 15.023], [6.877, 1.453, 18.342], [0.328, 4.987, 17.529], [8.404, 0.923, 14.6], [9.228, 10.338, 17.083], [3.028, 4.614, 18.06], [9.499, 1.227, 19.124], [4.806, 2.486, 13.164], [1.967, 0.996, 14.35], [8.997, 6.499, 14.361], [0.183, 3.785, 16.076], [5.096, 10.126, 17.611], [7.109, 6.086, 13.215]]}, "run_times": ["melt and quench of 2 cells with the learned potential PET-MAD, 64 runs (164 atoms): 2,234 to 7,259 s each on 4 vCPUs (AMD EPYC, Intel Xeon).", "r²SCAN relaxation, 128 runs (164 atoms): 120 to 1,363 s each on 16 vCPUs (AMD EPYC, Intel Xeon).", "HSE06 single point, 4 runs (164 atoms): 431 to 812 s each on 16 vCPUs (AMD EPYC, Intel Xeon)."]}